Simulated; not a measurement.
{"formula": "SrZrO3", "space_group": "Pnma", "property": "orbital make-up of the electronic states", "method": {"name": "r²SCAN, with Löwdin's projections of the states", "program": "our DFT code", "known_error": "In our tests on 61 crystals, our DFT code and VASP agreed within 0.05 eV on a centre and 1 point on a share nine times in ten, but another choice of orbitals often changes a share by 10 to 60% of itself, and typically moves a centre by 0.1 eV, or by 0.3 for an early metal's d and 0.7 for a metal's p."}, "notes": ["Our DFT code projects the states on free atoms' orbitals, made orthogonal by Löwdin's method, and our own script averages over energy, so counts and shares are approximate.", "A shell's centre is the mean energy of the middle 80% of its filled states, over all its element's atoms, and its marks are the means around their 10% and 90% points. Its count includes its share of the bonds, so a formally empty shell has one too.", "What a shell has below the lowest energy that is counted, as in the 2s bands of N, O and F, is left out, so its count can be short.", "Energies are from the valence-band top, and states are counted down to −12 eV. A shell may have gaps between its marks, so its centre is a mean and needn't be a level. Weight in a distant band can pull a mark far out, and the centre too.", "The shares of the highest filled and the lowest empty state are means over any states that are degenerate with them. Those within 0.3 eV can differ, since a flatter band nearby can outweigh that state.", "The rest of the states lies in shells that aren't named, such as most elements' outer s, or in no orbital, as between the atoms. Most metals' empty p shells aren't projected on, so their neighbours' counts and shares take in part of that weight.", "The empty d shell of Sr is projected on for the shares, and not for the counts.", "The d shell of Sr is wide enough to take in part of the neighbours' states, so its weight in the filled states can be too high.", "The remaining notes are on the crystal's structure and ground state.", "The gap in r²SCAN is typically 20 to 30% too narrow, by our tests."], "values": {"filled_shells": {"Zr 4d": {"electrons_per_atom": 1.8, "centre_eV": -2.56, "lower_mark_eV": -3.4, "upper_mark_eV": -1.3}, "O 2p": {"electrons_per_atom": 5.1, "centre_eV": -1.5, "lower_mark_eV": -3.1, "upper_mark_eV": -0.3}}, "shares_within_0.3_eV_of_the_valence_band_top_percent": {"O 2p": 95, "Sr 4d": 2, "Zr 4d": 1, "the rest": 2}, "shares_within_0.3_eV_of_the_conduction_band_bottom_percent": {"Zr 4d": 89, "Sr 4d": 7, "O 2p": 3, "the rest": 1}, "shares_of_the_highest_filled_state_percent": {"O 2p": 96, "Sr 4d": 1, "the rest": 3}, "shares_of_the_lowest_empty_state_percent": {"Zr 4d": 89, "Sr 4d": 7, "O 2p": 3, "the rest": 1}}, "structure": {"cell": {"a": 5.84, "b": 8.209, "c": 5.793}, "sites": [["Sr", "4c", 0.0306, 0.25, 0.4933], ["Zr", "4a", 0, 0, 0], ["O", "4c", 0.4812, 0.25, 0.5745], ["O", "8d", 0.2145, 0.5393, 0.7143]], "relaxed_in": "r²SCAN", "starting_structure": "a measured one from the Crystallography Open Database"}, "ground_state": {"method": "r²SCAN", "program": "our DFT code", "energy_above_hull_meV_per_atom": 0, "magnetic_order": "none"}, "run_times": {"this_property": ["Our DFT code, r²SCAN single point with density of states, 2 runs (20 atoms, 75 k-points, 700-point k-mesh for the density of states): 32 to 51 s each on 16 vCPUs.", "Of these, the runs added for the analysis of the shells used 8.5 vCPU-minutes.", "Of these, the runs added for the analysis of the band edges used 14 vCPU-minutes."]}}